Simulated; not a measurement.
{"title": "A matched pair for the selective deposition of Mo: MoCl₅, with no inhibitor, on Mo₂N(001) and on SiO₂", "precursor": "MoCl₅ [molybdenum pentachloride]", "co-reactant": "H₂ [hydrogen]", "series": ["Selective deposition: MoCl₅ [molybdenum pentachloride], with no inhibitor, on two surfaces. The first is each member in turn, and the second is amorphous SiO₂ with 4.1 OH per nm²", "Selective deposition: each precursor, with no inhibitor, on two surfaces. The first is bare β-Mo₂N(001), and the second is amorphous SiO₂ with 4.1 OH per nm²"], "method": "Plane-wave PAW DFT, on periodic slabs. Learned potentials quenched any glass and proposed the poses and paths, and r²SCAN+rVV10 refined the lowest, so it gives the structures, bond lengths and charges. The other functionals' energies are single points on those structures, with hybrids only where the slab has a gap. A lower pose or path may exist, and only a few sorts of first reaction were searched.", "known_errors": "Such calculations failed our test of whether they predict a measured selectivity. A kinetic rule, which we fixed beforehand, turned their energies into a call of growth on one surface, on the other, or with no selectivity. It was right for 22 of 50 published cases (44%), where always saying “no selectivity” is right for 25. Of the 25 selective cases it got 6 and had 3 backwards, and it called 9 of the other 25 selective. Where all the functionals agreed it was right for 19 of 38. On 24 further cases it got 11, as does that same guess. This tests the slabs, the energies and that rule together, and says nothing of any one energy's accuracy. The simpler comparisons of rates that are given here weren't tested themselves, and neither they nor the methods' agreement should be read as a forecast of whether or where a film grows. Each surface is one small, ideal patch, which is taken to stay as it is. A rate is that of the most reactive site that was found, however scarce, so a face with few such sites can seem as reactive as one with many. Steps, grain boundaries, dirt, later reactions, the precursor's decomposition in the gas and the growth of nuclei are left out, so a ratio of first steps' rates isn't a film's selectivity. This method's transition states missed our check against measurements: r²SCAN+rVV10 put 18 of 19, mostly of small molecules on silicon and metals, lower against the gas than experiments do, and was off by 0.38 eV on average (76% of their mean size, or 3.7 decades in a rate at 250 °C), and rev-vdW-DF2 by 0.30 eV (59%). A second check judged r²SCAN+rVV10's mean errors by pass marks that we fixed beforehand. Its measurements are mostly of small molecules, and its desorptions mostly of weakly bound ones, near 200 K. The 55 free-energy barriers to desorption from metals were 22% off, mostly too high, which passes, but is no better than guessing one value for all (rev-vdW-DF2 was 30% off, mostly too low, and misses). Without Au and Ag r²SCAN+rVV10's error is 32%, which would miss. The 31 on bare oxides and graphite were 18% off, which passes (rev-vdW-DF2 was 29% off, and misses). The 20 prefactors of desorption were 1.5 decades off, mostly too high, which only just passes, but is no better than guessing one value for all. The 16 free-energy barriers to a first reaction on metals were 26% off, mostly too low, which misses (rev-vdW-DF2 was 26% off, mostly too low, and misses). The 14 free-energy barriers to a layer's decomposition on metals were 51% off, mostly too high, which misses, and is no better than guessing one value for all (rev-vdW-DF2 was 50% off, and misses). The worst was four times too high, in a perfect layer that left its fragments no free site, and 3 more layers gave no value. The 10 chances that a precursor reacts at a collision were 4.2 decades off, too high in 8, which misses, and is no better than guessing one value for all (rev-vdW-DF2 was 4.0 decades off, too high in 8, and misses). About half of those references are our estimates from the dose that saturates a face, whereas the calculation is for its best site. The 12 chances that H₂ or CH₄ reacts at a collision with a metal were 1.6 decades off, too high in 12, which passes (rev-vdW-DF2 was 1.0 decades off, too high in 10, and passes). The 43 full layers' densities were 27% off, which misses. On metals the outcome was right for 42 of 43 molecules that react on heating, and 18 of 27 that leave whole, which misses. Another 5 of its slowest cases hadn't ended. No rate was checked for a precursor of Mo, Ru or Hf, on a native oxide, or for any precursor on a layer. The Mo₂N(001) slab isn't in its lowest form. The values here count from the slab as it was prepared, unless they say otherwise. The SiO₂ slab isn't in its lowest form. The values here count from the slab as it was prepared, unless they say otherwise.", "definitions": "Energies are electronic ones, in eV, with no zero-point term. A binding energy, a top and a reaction energy count from the surface and the molecule apart, and are negative where they lie lower. A reaction's top is its highest saddle, or what stands in for one, and its products may lie higher still. Its barrier is that top above the whole molecule's bound state, as it's given. No barrier was searched between that state and the gas or a path's start, so the desorption barrier is taken as the binding's size. A reaction's values are those of the site where its path was followed, and its product may lie lower at another. A table of the fastest reaction's rates takes each method's own fastest at each temperature. A star marks what is bound to the surface, and ·H a molecule or ligand that has taken up a hydrogen.", "rates": {"about": "Rates are by transition-state theory, from each named method's energies on r²SCAN+rVV10's structures, with a value for each temperature. The spread is the range of the methods' logarithms. rev-vdW-DF2 and optB88-vdW are close kin, so their agreement shows little. Gases are ideal, with their translation, rigid rotation, symmetry number and spin. Calculated vibrations are r²SCAN+rVV10's harmonic ones, of the whole molecule and of the surface's light atoms that it engages. A small imaginary one counts as real, and any under 50 cm⁻¹ is raised to that. Estimated vibrations come from a rule of ours, which turns a gas's rigid motions into soft vibrations and is fitted to calculated ones, so their prefactors are only typical ones. On 919 calculated states, most of them outside that fit, it misses the free energy's thermal part by 12% on average (about 13-fold in a rate at 280 °C), and by far more with bulky ligands, so it's shifted to match a like calculated state where there is one. Where H₂ meets a precursor's fragment, the estimate for a top or an added product is instead the median of the like calculated ones, which misses those by 7% on average. Every site is taken to cover 0.2 nm², to match the calculated one, to ignore its neighbours and to trap each molecule that strikes it while it's empty. Desorption follows from that by detailed balance. “At once” marks a constant over kT/h, about 10¹³ s⁻¹, where this theory fails and no spread is given. A reaction's rate is how fast an unreacted site is converted for good, if that were its only reaction. A product can fall back until its by-product leaves, or until a further step uses it up, which is assumed to take a second. Only the time that a site spends unreacted is counted, so a rate can exceed that step's. An H atom that splits off an arriving molecule on a metal is assumed not to return. The rate includes the wait for a molecule, so it can't exceed the collisions, and methods that all reach that limit may still differ on the barrier. Tunnelling, other conformers and a weakly bound molecule's free gliding are left out, so the spread isn't the whole error. These are single steps on an ideal face, and not rates of growth.", "celsius": [250, 400, 550], "pressures_Pa": {"precursor": 10, "co-reactant": 100}}, "surfaces": {"Mo₂N(001)": {"is": "bare β-Mo₂N(001)", "note": "In r²SCAN+rVV10 this slab is slightly lower with weak magnetic moments, which may be an artefact of the functional.", "work_function_eV": {"r²SCAN+rVV10": 3.78}}, "SiO₂": {"is": "amorphous SiO₂ with 4.1 OH per nm²", "note": "This is one patch of 1.5 nm² of one glass, whose sites differ from each other and from other patches'. It has strained small rings, and hollows about 5 Å deep.", "slab's_band_edges_from_the_vacuum_eV": {"r²SCAN+rVV10": {"highest_filled": -8.15, "lowest_empty": -1.93}, "HSE06-D3(BJ)": {"highest_filled": -9.09, "lowest_empty": -1.75}}}}, "precursor_on_the_clean_surfaces": {"Mo₂N(001)": {"cell": "1.44 nm², 96 atoms before the gas, 3×3 k-points and 510 eV", "whole_molecule": {"held_by": "4 bonds between its Cl and the face's Mo", "shortest_distances_Å": {"its Cl to the face's Mo": 2.42}, "its_most_stretched_bond": "Mo–Cl, by 9%", "bader_charge_of_the_bound_molecule_e": -1.52, "binding_energy_eV": {"r²SCAN+rVV10": -7.24, "rev-vdW-DF2": -6.42, "optB88-vdW": -6.42, "spread": "0.82 eV (11%)"}, "vibrations": "calculated", "desorption": {"log10_prefactor_per_second_at_400_C": 19.1, "log10_rate_constant_per_second": {"r²SCAN+rVV10": [-49.4, -34.1, -24.4], "rev-vdW-DF2": [-41.4, -27.9, -19.4], "optB88-vdW": [-41.4, -27.9, -19.4], "spread": [8.0, 6.2, 5.0]}}}, "fastest_reaction_by_r²SCAN+rVV10_at_400_C": {"equation": "MoCl₅ → MoCl₄* + Cl*", "doubts": ["Some of these results are doubtful; see the notes after them."], "sort": "scission of its Mo–Cl bond", "lengths_at_its_top_Å": {"Mo–Cl, parting": 3.0}, "bader_charge_of_the_gas's_atoms_at_its_end_e": -1.91, "barrier_eV": {"r²SCAN+rVV10": 0.31, "rev-vdW-DF2": 0.32, "optB88-vdW": 0.3, "spread": "0.02 eV (6%)"}, "top_eV": {"r²SCAN+rVV10": -6.94, "rev-vdW-DF2": -6.1, "optB88-vdW": -6.12, "spread": "0.84 eV (12%)"}, "reaction_energy_eV": {"r²SCAN+rVV10": -7.79, "rev-vdW-DF2": -6.9, "optB88-vdW": -6.89, "spread": "0.90 eV (12%)"}, "vibrations": "calculated", "log10_prefactor_per_second_at_400_C": 13.0, "notes_on_the_results": {"doubts": ["Its reaction energy is that of a lower form of the product, to which no way was calculated."]}}, "log10_rate_of_the_fastest_reaction_per_site_per_second": {"r²SCAN+rVV10": [4.1, 3.9, 3.4], "rev-vdW-DF2": [4.1, 3.6, 3.0], "optB88-vdW": [4.0, 3.5, 2.9], "spread": [0.1, 0.4, 0.5]}}, "SiO₂": {"cell": "1.45 nm², 101 atoms before the gas, 1×1 k-points and 540 eV", "whole_molecule": {"held_by": "1 bond between its Mo and the face's O and 1 hydrogen bond between its Cl and the face's H", "shortest_distances_Å": {"its Mo to the face's O": 2.28, "its Cl to the face's H": 2.11}, "bader_charge_of_the_bound_molecule_e": -0.04, "binding_energy_eV": {"r²SCAN+rVV10": -1.08, "rev-vdW-DF2": -0.9, "optB88-vdW": -1.18, "HSE06-D3(BJ)": -1.15, "spread": "0.28 eV (26%)"}, "vibrations": "calculated", "desorption": {"log10_prefactor_per_second_at_400_C": 17.6, "log10_rate_constant_per_second": {"r²SCAN+rVV10": [8.3, 10.4, 11.7], "rev-vdW-DF2": [10.0, 11.7, 12.8], "optB88-vdW": [7.4, 9.7, 11.1], "HSE06-D3(BJ)": [7.6, 9.9, 11.3], "spread": [2.6, 2.0, 1.7]}}}, "fastest_reaction_by_r²SCAN+rVV10_at_400_C": {"equation": "O–H* + MoCl₅ → O–MoCl₄* + HCl", "doubts": ["Some of these results are doubtful; see the notes after them."], "sort": "exchange of its Cl with the face's O–H", "lengths_at_its_top_Å": {"O–H, parting": 1.83, "H–Cl, forming": 1.31, "Mo–O, forming": 1.96}, "barrier_eV": {"r²SCAN+rVV10": 0.66, "rev-vdW-DF2": 0.6, "optB88-vdW": 0.56, "HSE06-D3(BJ)": 0.64, "spread": "0.10 eV (15%)"}, "reaction_energy_with_the_by_product_in_the_gas_eV": {"r²SCAN+rVV10": -0.2, "rev-vdW-DF2": -0.15, "optB88-vdW": -0.4, "HSE06-D3(BJ)": -0.35, "spread": "0.25 eV (125%)"}, "the_same_with_the_product_settled_to_a_lower_form_which_the_rates_do_not_use_eV": {"r²SCAN+rVV10": -0.67, "rev-vdW-DF2": -0.5, "optB88-vdW": -0.65, "HSE06-D3(BJ)": -0.72, "spread": "0.22 eV (33%)"}, "desorption_barrier_of_the_by_product_eV": {"r²SCAN+rVV10": 0.34, "rev-vdW-DF2": 0.31, "optB88-vdW": 0.4, "HSE06-D3(BJ)": 0.37, "spread": "0.09 eV (26%)"}, "vibrations": "calculated", "log10_prefactor_per_second_at_400_C": 13.3, "notes_on_the_results": {"doubts": ["Another proposed path, which might be lower, came to nothing in DFT."]}}, "log10_rate_of_the_fastest_reaction_per_site_per_second": {"r²SCAN+rVV10": [3.1, 2.3, 1.8], "rev-vdW-DF2": [2.2, 1.6, 1.2], "optB88-vdW": [4.1, 3.7, 3.1], "HSE06-D3(BJ)": [3.8, 3.0, 2.4], "spread": [1.9, 2.1, 1.9]}, "other_reactions": [{"equation": "MoCl₅ → MoCl₄* + Cl*", "no_result": "DFT followed it, but its top, its product or its rate was unsound, so its values are left out. As calculated it wasn't clearly faster than those that are given, though it might be."}]}}, "co_reactant_on_the_clean_surface": {"Mo₂N(001)": {"cell": "1.44 nm², 96 atoms before the gas, 3×3 k-points and 510 eV", "whole_molecule": {"held_by": "2 bonds between its H and the face's Mo", "shortest_distances_Å": {"its H to the face's Mo": 1.89}, "its_most_stretched_bond": "H–H, by 15%", "bader_charge_of_the_bound_molecule_e": -0.16, "binding_energy_eV": {"r²SCAN+rVV10": -0.64, "rev-vdW-DF2": -0.51, "optB88-vdW": -0.49, "spread": "0.15 eV (23%)"}, "vibrations": "calculated", "desorption": {"log10_prefactor_per_second_at_400_C": 15.3, "log10_rate_constant_per_second": {"r²SCAN+rVV10": [10.0, 11.2, 12.0], "rev-vdW-DF2": [11.3, 12.2, 12.8], "optB88-vdW": [11.5, 12.4, 12.9], "spread": [1.5, 1.2, 0.9]}}}, "fastest_reaction_by_r²SCAN+rVV10_at_400_C": {"equation": "H₂ → H* + H*, on the face's metal atoms", "doubts": ["Some of these results are doubtful; see the notes after them."], "sort": "scission of its H–H bond on the face's metal atoms", "lengths_at_its_top_Å": {"H–H, parting": 1.34}, "bader_charge_of_the_gas's_atoms_at_its_end_e": -0.94, "barrier_eV": {"r²SCAN+rVV10": 0.17, "rev-vdW-DF2": 0.21, "optB88-vdW": 0.22, "spread": "0.05 eV (29%)"}, "top_eV": {"r²SCAN+rVV10": -0.47, "rev-vdW-DF2": -0.3, "optB88-vdW": -0.27, "spread": "0.20 eV (43%)"}, "reaction_energy_eV": {"r²SCAN+rVV10": -0.92, "rev-vdW-DF2": -0.88, "optB88-vdW": -0.73, "spread": "0.19 eV (21%)"}, "vibrations": "calculated", "log10_prefactor_per_second_at_400_C": 13.4, "notes_on_the_results": {"doubts": ["By r²SCAN+rVV10 at 400 °C its H could return within a second, so its rate holds only if that H is carried off.", "Its reaction energy is that of a lower form of the product, to which no way was calculated."]}}, "log10_rate_of_the_fastest_reaction_per_site_per_second": {"r²SCAN+rVV10": [6.2, 6.1, 6.0], "rev-vdW-DF2": [6.1, 5.9, 5.7], "optB88-vdW": [6.1, 5.8, 5.5], "spread": [0.1, 0.3, 0.5]}, "other_reactions": [{"equation": "H₂ → H* + H*, with one H going to the face's N", "doubts": ["Some of these results are doubtful; see the notes after them."], "r²SCAN+rVV10": {"top_eV": 0.46, "reaction_energy_eV": -0.08}, "notes_on_the_results": {"doubts": ["At 400 °C its product mostly falls back.", "Its reaction energy is that of a lower form of the product, to which no way was calculated."]}}]}}, "comparison": {"about": "These are calculated steps on ideal slabs, and no forecast of whether or where a film grows, even where the methods agree. A rule that we built on such steps called 22 of 50 published cases of selective deposition rightly (44%), where always saying “no selectivity” gets 25. What follows comes from the same states as the rates above. The precursor's uptake is how often an empty site gains it for at least a second. Where the bound molecule stays that long, every collision is assumed to count, less any that a calculated saddle before that state turns back. Otherwise it's the collisions times the chance of its likeliest reaction that leaves its central atom there. It has a range where a product can fall back or carry that atom off, or where the whole molecule, if it ignored its neighbours, would fill most sites but leaves within a second, as the further step that uses that state up takes a second or no time. Where r²SCAN+rVV10 has a by-product leave within that second, its calculated exit is the further step, and gives no range.", "log10_of_the_precursor's_uptake_on_Mo₂N(001)_over_that_on_SiO₂": {"r²SCAN+rVV10": [1.0, 1.8, 2.2], "rev-vdW-DF2": [2.0, 2.5, 2.8], "optB88-vdW": [0.0, 0.4, 1.0], "spread": [2.0, 2.1, 1.8]}, "at_400_C": "By r²SCAN+rVV10, on Mo₂N(001) the precursor binds by 7.2 eV and stays, and is assumed to be taken up at every collision, which is an upper limit, as any barrier on its way in is left out. On SiO₂ the precursor is taken up by reacting (O–H* + MoCl₅ → O–MoCl₄* + HCl), at about 10^2 s⁻¹. On SiO₂ that reaction may have an easier way than the one that is given, so the rate may be too low. Its calculated uptake is at least tenfold faster on Mo₂N(001) by r²SCAN+rVV10 and rev-vdW-DF2, but within tenfold on the two by optB88-vdW. It's over 1 s⁻¹ on both by all 3 methods."}, "run_times": {"about": "Measured hours of all the calculations that this pair draws on, most of which other records share. A card is a GPU.", "programs": ["dft", "dft", "PET-MAD-S 1.6.0", "dft-python", "simple-dftd3 1.7"], "r²SCAN+rVV10": {"core_hours": 1802.68}, "rev-vdW-DF2": {"core_hours": 46.2}, "optB88-vdW": {"core_hours": 71.16}, "HSE06-D3(BJ)": {"core_hours": 6.76, "card_hours": 0.06}, "ωB97M-V": {"core_hours": 2.57}, "searches, and other runs": {"core_hours": 193.83, "card_hours": 0.06}}}